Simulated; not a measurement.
{"formula": "LiAg2AsO4", "space_group": "I-4", "property": "electric field gradients and quadrupole couplings", "method": {"name": "r²SCAN", "program": "dft", "known_error": "In our tests on 74 crystals, 83 quadrupole couplings of various elements lay typically 10% from the measured ones, and within 25% four times in five, though small ones can be far off."}, "notes": ["The gradients are for atoms at rest. Vzz is the tensor's principal value of largest size. A coupling is the size of eQVzz/h, for the isotope's tabulated quadrupole moment Q (Stone, IAEA, INDC(NDS)-0833, 2021). A site's number counts its element's sites in the structure's order.", "The remaining notes are on the crystal's structure and ground state.", "r²SCAN puts Cu's and Ag's filled d levels too high, so such a compound's gap is typically 0.8 to 1.5 eV too narrow, and can close."], "structure": {"cell": {"a": 5.019, "c": 8.374}, "sites": [["Li", "2a", 0, 0, 0], ["Ag", "2b", 0, 0, 0.5], ["Ag", "2c", 0, 0.5, 0.25], ["As", "2d", 0, 0.5, 0.75], ["O", "8g", 0.1562, 0.2717, 0.8665]], "relaxed_in": "r²SCAN", "starting_structure": "a calculated one from the Alexandria database"}, "values": {"sites": {"Li": {"Vzz_1e21_V_per_m2": -0.036, "asymmetry": 0.0, "isotope": "7Li", "quadrupole_coupling_size_MHz": 0.035, "highest_NQR_line_MHz": 0.017}, "Ag1": {"Vzz_1e21_V_per_m2": 4.83, "asymmetry": 0.0}, "Ag2": {"Vzz_1e21_V_per_m2": 9.58, "asymmetry": 0.0}, "As": {"Vzz_1e21_V_per_m2": 0.26, "asymmetry": 0.0, "Vzz_axis": "along c", "isotope": "75As", "quadrupole_coupling_size_MHz": 1.96, "highest_NQR_line_MHz": 0.978}, "O": {"Vzz_1e21_V_per_m2": 11.7, "asymmetry": 0.08, "isotope": "17O", "quadrupole_coupling_size_MHz": 7.27, "highest_NQR_line_MHz": 2.18}}}, "ground_state": {"method": "r²SCAN", "program": "dft", "energy_above_hull_meV_per_atom": 16, "magnetic_order": "none"}, "notes_on_the_results": {"notes": ["By Löwdin's projections, As's p orbital along the axis of Vzz holds 0.68 electrons, and the two across it 0.69 each on average. These counts move charge from anions to cations, so they compare only between sites with like neighbours, and to about 0.03 electron. In our tests an imbalance of under 0.2 electron followed the gradient poorly."]}, "run_times": {"this_property": ["r²SCAN single point with electric field gradients (8 atoms, 432 k-points): 9 s on 4 vCPUs (Intel Xeon).", "r²SCAN single point (8 atoms, 432 k-points): 12 s on 4 vCPUs (Intel Xeon).", "Together these used 84 vCPU-seconds."]}}